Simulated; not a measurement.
{"formula": "Sr2Sb2O2Se3", "space_group": "C2/m", "property": "point defect", "of": {"defect": "F on Se's site", "site": ["Se", "4i", 0.3686, 0, 0.2966]}, "method": {"name": "r²SCAN supercell at one k-point, searched from several starting structures in PBEsol, relaxed in VASP, given its energies by single points in our DFT code, corrected for its size, and set against HSE06's band edges", "program": "VASP 6.6.1 for the supercells' structures, with our DFT code for their energies, our DFT code for the band edges and the permittivity, and pydefect 0.10.1 for the correction", "known_error": "Twenty donors' levels were 0.15 eV from measured ones on average, but the seven deeper than 0.1 eV were 0.4 off and the worst 1.4; formation energies were 0.5 eV off for Schottky and Frenkel pairs, nearly all in halides, and a like calculation of neutral oxygen vacancies was 0.8 eV off. All those tests but the oxygen vacancies' had VASP's energies for the supercells, and not our DFT code's. The cells weren't relaxed again in our DFT code, which would usually change the energies only slightly."}, "notes": ["F₂ and O₂ are taken as no richer than at 1000 K and 1 bar, and all else is at 0 K.", "Only the nearest neighbours are listed, so longer bonds may be left out.", "The remaining notes are on the crystal's structure and ground state.", "A measured crystal that otherwise matches it is reported with a distortion to a lower symmetry, which the calculated one lacks."], "caution": "Some of these results are doubtful; see the notes after them.", "values": {"host_band_gap_eV": 1.16, "stable_charges": [1, -1], "further_charges_may_be_stable": true, "transition_levels": [{"charges": "+1/-1", "above_valence_band_eV": 0.57, "below_conduction_band_eV": 0.59}], "formation_energy_with_fermi_level_at_valence_band_top_eV": {"+1": 0.66, "-1": 1.8}, "formation_energy_with_fermi_level_in_mid_gap_eV": 1.22, "growth_for_these_energies": {"favours_the_defect": "most", "chemical_potentials_from_elements_at_0_K_eV": {"F": -4.16, "Se": -0.48}, "in_equilibrium_with": ["elemental Sb", "solid SrSb₂O₄ (structure by analogy)", "solid SrF₂ from the Materials Project"]}}, "structure": {"cell": {"a": 13.393, "b": 4.036, "c": 9.559, "beta": 123.41}, "sites": [["Sr", "4i", 0.1022, 0, 0.3938], ["Sb", "4i", 0.3082, 0, 0.8553], ["O", "4i", 0.3137, 0, 0.6547], ["Se", "2a", 0, 0, 0], ["Se", "4i", 0.3686, 0, 0.2966]], "relaxed_in": "r²SCAN", "starting_structure": "a measured one from the Crystallography Open Database"}, "ground_state": {"method": "r²SCAN", "program": "our DFT code", "energy_above_hull_meV_per_atom": 0, "magnetic_order": "none"}, "notes_on_the_results": {"notes": ["By its imaginary polar vibration the perfect crystal would distort at 0 K, and these numbers are for the undistorted form.", "Charges from +1 to −1 were calculated, in a supercell of 54 atoms whose images lie 10.1 Å apart. There, at one mean-value k-point, away from Γ, VASP relaxed twelve defect structures with PBEsol, and then, with r²SCAN, the best at each charge that the defect held. A relaxation stops, often at its first step in the second functional, once it is predicted to gain under 4 meV more in the first or 8 meV in the second, and that gain is counted. One that runs out of steps may have up to 50 meV left. The size correction (after Kumagai and Oba) uses a static permittivity taken as 9 to over 200 by axis. In our DFT code's perturbation theory with r²SCAN a polar vibration is imaginary, at 20i cm⁻¹, so the crystal has no static permittivity of its own, and that vibration is taken as real and very soft. Of two sites it is on the one that is lowest at a charge of +1, by 0.63 eV in PBEsol. Its other charges were started only there, and on another site its levels may differ.", "Aligned by the mean electrostatic potential, HSE06's valence-band top lies 0.16 eV below r²SCAN's, and its conduction-band bottom 0.07 eV above r²SCAN's, whose gap is 0.93 eV with the supercell's settings. These values leave out spin–orbit coupling, which narrows the ground state's gap by 0.06 eV. Unless it is said below, a deep level stays put while those edges move, so its depth changes by that edge's shift.", "The formation energies and levels are from single points in our DFT code with r²SCAN, at the same k-point, on the structures that VASP relaxed: the perfect cell's and the defect's at charges of +1 and −1. The elements' energies are our DFT code's too, as the chemical potentials are. The structures, the spins and the orbitals that decide which states count are VASP's. So are r²SCAN's own gap and band edges above.", "The level (+1/−1) is where those two charges cross, but the charge 0 may be stable between them, since not every starting structure settled in the search for a distortion that traps its hole. The charge of +1 may not be stable at all, since the state at a charge of 0 may lie lower.", "At a charge of +1, it has 2 Sr at 2.45 to 2.48 Å, 1 Sb at 2.52 Å and 1 O at 2.88 Å, where Se had 2 Sb at 2.83 Å, 4 Sr at 3.39 to 3.42 Å and 2 O at 3.39 Å (of which 2 Sr are now 4.05 to 4.23 Å away, 1 Sb is now 4.16 Å away and 1 O is now 4.19 Å away), and lies 1.4 Å off the site. At a charge of −1, it has 2 Sr at 2.43 Å, 1 Sb at 2.46 Å and 1 O at 2.92 Å, where Se had 2 Sb at 2.83 Å, 4 Sr at 3.39 to 3.42 Å and 2 O at 3.39 Å (of which 2 Sr are now 4.01 to 4.21 Å away, 1 Sb is now 3.93 Å away and 1 O is now 4.29 Å away), and lies 1.5 Å off the site.", "Not every starting structure settled in the search for a distortion that traps a hole at a charge of −1, so a lower state at a charge of 0 may have been missed.", "These further numbers aren't settled. With a calculated band mass of 0.37 free-electron masses, a hydrogen-like model would bind the hole at a charge of 0 by under 0.01 eV.", "The remaining notes are on the crystal's structure and ground state.", "The crystal's relaxation began in space group P2_1/c with 18 atoms in the primitive cell, and ended within 0.03 Å of the higher symmetry of space group C2/m.", "Without spin–orbit coupling, a narrow gap in r²SCAN of a compound of Sb, Te, Hg or Tl can be too wide as well as too narrow."]}, "run_times": {"this_property": ["Our DFT code, r²SCAN single point (9 atoms, 48 k-points): 10 s on 4 vCPUs (Intel Xeon).", "Our DFT code, HSE06 single point with band energies (9 atoms, 81 k-points, bands at 6 k-points): 98 s on 16 vCPUs (AMD EPYC).", "Our DFT code, r²SCAN single point with band energies (9 atoms, 108 k-points, bands at 4 k-points): 15 s on 4 vCPUs (Intel Xeon).", "Our DFT code, r²SCAN DFPT Γ-point phonons, permittivity and Born charges with their ground state (9 atoms, 108 k-points, 375-point k-mesh for the density and further k-points of its own for the field's response): 1.9 min on 16 vCPUs (AMD EPYC).", "Our DFT code, r²SCAN DFPT Γ-point phonons with their ground state (9 atoms, 432 k-points): 68 s on 16 vCPUs (AMD EPYC).", "pydefect, finite-size charge corrections, 11 runs: 2 to 5 s each on 4 vCPUs, summing to 33 s.", "Our DFT code, r²SCAN single point, 3 runs (54 atoms, 1 k-point): from 1.9 min to 2.7 min (charged cell) on 4 vCPUs (Intel Xeon), summing to 7.2 min.", "Its runs, timed or not, include those on the perfect crystal, and any on an element, but not those behind its hull of competing phases."]}}